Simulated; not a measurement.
{"formula": "Hf6CrSb2", "space_group": "P-62m", "property": "Mössbauer parameters", "of": {"nucleus": "121Sb"}, "method": {"name": "r²SCAN", "program": "dft", "known_error": "In our tests its isomer shifts missed 16 measured ones by 0.5 mm/s on average, and its quadrupole couplings missed 83 measured ones of various elements, three of them Sb's, by 10% in the median."}, "notes": ["The parameters are for atoms at rest. Velocities are for the γ ray of 37.13 keV. The coupling is eQVzz, for the ground level's tabulated quadrupole moment Q of −543 mb (Stone, IAEA, INDC(NDS)-0833, 2021).", "The hyperfine field rests on the calculated magnetic order, leaves out its orbital and dipolar parts, and isn't given as a value. At Sb in Pd₂MnSb it was 15% too large (Phys. Rev. C 13, OSTI 7362589).", "The isomer shift is against InSb, from the density at the nucleus by a straight line that is fitted to the measured shifts of 16 sites. In our tests that line put InSb itself at +0.47 mm/s, and not at zero. How well it ranks similar crystals hasn't been tested.", "Spin–orbit coupling is left out, which can move the gradients at and beside Hf and Sb. In our tests it moved some heavy elements' by next to nothing, and Bi's in Bi₂Se₃ by over half.", "The gradients are those of the magnetic state, whose order, uneven filling of the orbitals or slight distortion can give a site a gradient or an asymmetry that the structure's symmetry forbids.", "The remaining notes are on the crystal's structure and ground state.", "r²SCAN puts the magnetic metals Cr, Fe and Co too low in energy beside many of their compounds, so one that has been made can seem unstable, most of all where that element is among its competing phases.", "r²SCAN can give a metal moments that are too large, or that the real one lacks, and can choose the wrong order."], "caution": "Some of these results are doubtful; see the notes after them.", "values": {"sites": {"Sb": {"isomer_shift_mm_per_s": 2.36, "quadrupole_coupling_mm_per_s": 0.24, "Vzz_1e21_V_per_m2": -0.54, "asymmetry": 0, "Vzz_axis": "along c", "contact_hyperfine_field_T": null}}}, "structure": {"cell": {"a": 7.677, "c": 3.71}, "sites": [["Hf", "3f", 0.3953, 0, 0], ["Hf", "3g", 0.757, 0, 0.5], ["Cr", "1a", 0, 0, 0], ["Sb", "2d", "1/3", "2/3", 0.5]], "relaxed_in": "r²SCAN", "starting_structure": "a calculated one from the Open Quantum Materials Database"}, "ground_state": {"method": "r²SCAN", "program": "dft", "energy_above_hull_meV_per_atom": 24, "magnetic_order": "ferromagnetic"}, "notes_on_the_results": {"notes": ["At Sb, a coarser mesh of k-points changes the quadrupole coupling by 0.01 mm/s.", "At Sb the calculation gives a contact hyperfine field of −4.0 T, counted as positive along the crystal's net spin moment.", "By Löwdin's projections, Sb's valence shell holds 1.43 s and 3.72 p electrons, of which the p orbital along the axis of Vzz holds 1.23 electrons, and the two across it 1.25 each on average. These counts move charge from anions to cations, so they compare only between sites with like neighbours, and to about 0.03 electron. In our tests an imbalance of under 0.2 electron followed the gradient poorly. In a few test crystals an s electron was worth about −19 mm/s of shift, and a p electron +1."]}, "run_times": {"this_property": ["r²SCAN single point with electric field gradients, 2 runs (9 atoms, spin-polarised): 55 s (1,377 k-points) and 2.8 min (2,662 k-points) on 16 vCPUs (AMD EPYC).", "r²SCAN single point (9 atoms, 768 k-points, spin-polarised): 98 s on 16 vCPUs (AMD EPYC).", "Together these used 85 vCPU-minutes."]}}